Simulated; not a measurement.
{"formula": "RuAl2", "space_group": "Fddd", "property": "barrier to an atom's migration", "of": {"atom": "Al", "mechanism": "vacancy", "path": "the easiest"}, "method": {"name": "HSE06 in a supercell, on paths from nudged elastic bands in the learned potential PET-MAD", "program": "The DFT code, with UPET 0.3.1 and ASE 3.30 for the paths", "known_error": "In our tests on 21 barriers of charged defects in insulators, nearly all of them vacancies, HSE06 missed the measured one by 0.16 eV on average and was too low in 17, where r²SCAN missed by 0.13 eV; none of those defects was neutral."}, "notes": ["Those differ slightly, which adds to the error of any difference between the runs, and can by itself fail a check.", "The barrier is the least energy, above the lowest form of one isolated vacancy, at which the hops that were found join into an endless path. The energy to make the vacancy, its binding to other defects, and zero-point motion are left out.", "The potential's own values and the size corrections come from structures that the learned potential PET-MAD relaxed and DFT didn't. The potential was trained on r²SCAN.", "Each energy has its own size correction, for the strain between the defect and its periodic copies, which the potential finds in a cell of 288 atoms.", "HSE06 samples the supercell's whole zone with a mesh of 9 k-points.", "For such a defect a potential can be much farther from DFT than for a simple ion in a salt.", "Fixed settings of the search for hops, unless a run says otherwise: BFGS relaxes the defect's forms to 0.015 eV/Å or for 150 steps, whichever comes first. A band starts with 5 to 9 images between its ends, and has springs of 1 eV/Å² and the improved tangent. FIRE moves it to 0.3 eV/Å or for 25 steps, and then, with its top image climbing and looser limits for the others, to 0.04 eV/Å or for 80 steps. A band that passes a resting place is split there. A top image that hasn't settled is then moved on its own, by BFGS. A hop is given up if its ends relax to other places, if over 0.12 eV/Å is left on its top image, or if an atom jumps over 2.2 Å between images. In a larger cell BFGS relaxes each form and saddle to 0.01 eV/Å or for 110 steps, with a saddle kept from moving along its band. Any band still running 120 minutes into the search is stopped, and so is any relaxation at 180 minutes.", "Fixed settings of DFT's correction of a hop: it takes up to 10 quasi-Newton steps, which start from the potential's force constants and move no atom over 0.2 Å. They end once the next is predicted to change the energy by under 0.02 eV, or 0.06 after the last that is allowed, and that change is added. A saddle whose first forces reach 0.15 eV/Å (rms) is also tested by a step off it, if any step is left. HSE06 takes its own such steps after the semilocal functional's, from that one's geometry and force constants wherever it has settled the cell.", "The remaining notes are on the crystal's structure and ground state.", "In an intermetallic compound, boride, carbide or silicide of a transition metal, the gap in r²SCAN can be too wide as well as too narrow."], "caution": "Some of these results are doubtful; see the notes after them.", "values": {"barrier_eV": 0.41, "path_crosses_the_crystal": "along a", "hops_calculated_in_DFT": [{"between": "two Al sites", "length_Å": 2.67, "direction": "in the ab plane", "saddle_above_the_lowest_form_eV": 0.41}, {"between": "two Al sites", "length_Å": 2.6, "saddle_above_the_lowest_form_eV": 0.51}], "neighbours_of_the_moving_atom": {"at_the_limiting_saddle": "3 Ru at 2.38 to 2.42 Å and 2 Al at 2.57 Å", "nearest_other_atom_there": "Ru at 3.16 Å", "nearest_Ru_there_had_they_not_moved": "2.24 to 2.32 Å", "nearest_Ru_when_it_is_on_its_lattice_site": "5 at 2.57 to 2.72 Å"}, "size_correction_in_the_barrier_eV": -0.01, "by_the_learned_potential_alone": {"barrier_eV": 0.44, "energies_along_the_limiting_hop_without_size_correction_eV": [0.0, 0.14, 0.34, 0.45, 0.36, 0.16, 0.0], "limiting_hop_bows_by_Å": 0.0}}, "structure": {"origin_choice": 2, "cell": {"a": 4.707, "b": 7.979, "c": 8.783}, "sites": [["Ru", "8a", 0.125, 0.125, 0.125], ["Al", "16f", 0.125, 0.454, 0.125]], "relaxed_in": "r²SCAN", "starting_structure": "a calculated one from the Materials Project"}, "ground_state": {"method": "r²SCAN", "program": "dft", "energy_above_hull_meV_per_atom": 0, "magnetic_order": "none"}, "notes_on_the_results": {"notes": ["The supercell has 48 atoms and repeats every 9.3 Å, with the crystal's lattice held. The supercell is neutral, but its vacancy may pass charge to the crystal's bands, and a real one may be charged. The lattice is r²SCAN's, and HSE06's own could give another barrier.", "For comparison, r²SCAN by the DFT code puts the limiting saddle 0.51 eV above the same form of the vacancy, with the same correction for the cell's size, where HSE06 has 0.41.", "With the vacancy at rest the supercell has an empty level that doesn't lie clearly above the crystal's valence band, so the vacancy itself may be charged. A band's carriers are described poorly by so few k-points, which can shift the barrier.", "The supercell's net moment is 1.0 μB with the vacancy at rest, and 0.3 at the saddle. Each was started from one pattern of spins, and other states of the spins or orbitals, which weren't searched, could shift the barrier.", "On the vacancy as r²SCAN had relaxed it, HSE06 found forces of 0.12 eV/Å (rms), and took 1 step, which moved atoms by up to 0.04 Å. On the saddle as r²SCAN had relaxed it, HSE06 found forces of 0.11 eV/Å (rms), and took 1 step, which moved atoms by up to 0.03 Å.", "HSE06's barrier was sought only for the easiest path. In the semilocal functional, the easiest path takes 0.51 eV, and joining hops into one network in all three directions takes 0.61 eV, by a calculation that rests partly on structures which only the potential relaxed.", "In the supercell the potential has 0.45 eV for the saddle that limits its own easiest path, and on the same structures, with no atom moved, a second potential, PET-OMat, has 0.42 eV.", "The search follows a limited number of forms and hops, and can miss a lower path. Of 4 candidate hops, 3 were followed to a saddle."]}, "run_times": {"this_property": ["HSE06 single point, 3 runs: from 5 s (6 atoms, 5×5×5 k-mesh) to 4.9 min (47 atoms, 9 k-points, spin-polarised) on 16 vCPUs, summing to 7.0 min.", "r²SCAN single point (6 atoms, 5×5×5 k-mesh): 7 s on 4 vCPUs (AMD EPYC).", "r²SCAN single point, 6 runs (47 atoms, 9 k-points, spin-polarised): 10 to 62 s each on 16 vCPUs, summing to 2.5 min.", "The learned potential PET-MAD, relaxations and nudged elastic bands for a vacancy's hops (47 atoms, at least 3 paths, minima and saddles relaxed again with 287 atoms): 2.5 min on 16 vCPUs (Intel Xeon).", "The learned potential PET-MAD, finite-difference Hessian to precondition DFT's steps, 3 runs (47 atoms): 29 to 35 s each on 4 vCPUs (AMD EPYC), summing to 96 s.", "HSE06 single point, 4 runs (47 atoms, 9 k-points, spin-polarised): 23 to 74 min each on 16 vCPUs, summing to 2.8 h.", "Together these used 48 vCPU-hours."]}}